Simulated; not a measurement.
{"formula": "Ag4CuSe4", "space_group": "P1", "property": "orbital make-up of the electronic states", "method": {"name": "r²SCAN+rVV10, with Löwdin's projections of the states", "program": "our DFT code", "known_error": "In our tests on 61 crystals, our DFT code and VASP agreed within 0.05 eV on a centre and 1 point on a share nine times in ten, but another choice of orbitals often changes a share by 10 to 60% of itself, and typically moves a centre by 0.1 eV, or by 0.3 for an early metal's d and 0.7 for a metal's p."}, "notes": ["Our DFT code projects the states on free atoms' orbitals, made orthogonal by Löwdin's method, and our own script averages over energy, so counts and shares are approximate.", "A shell's centre is the mean energy of the middle 80% of its filled states, over all its element's atoms, and its marks are the means around their 10% and 90% points. Its count includes its share of the bonds, so a formally empty shell has one too.", "Energies are from the Fermi level, and states are counted down to −12 eV, or −17 for Se 4p. A shell may have gaps between its marks, so its centre is a mean and needn't be a level. Weight in a distant band can pull a mark far out, and the centre too.", "Densities of states are of both spins, and are converged to about 5%, except beside narrow peaks and in dips. Those at the Fermi level are averaged over about 0.1 eV, so beside a steep edge they take in its tail.", "The rest of the states lies in shells that aren't named, such as most elements' outer s, or in no orbital, as between the atoms. Most metals' empty p shells aren't projected on, so their neighbours' counts and shares take in part of that weight.", "These states are calculated without spin–orbit coupling, which would split Se 4p."], "caution": "The crystal's structure or ground state is in some doubt; see the notes after the results.", "structure": {"cell": {"a": 4.575, "b": 6.673, "c": 6.968, "alpha": 85.18, "beta": 71.81, "gamma": 77.82}, "sites": [["Ag", "1a", 0, 0, 0], ["Ag", "1a", 0.2225, 0.5452, 0.7129], ["Ag", "1a", 0.4455, 0.8379, 0.4281], ["Ag", "1a", 0.8308, 0.3837, 0.3759], ["Cu", "1a", 0.5085, 0.5002, 1.0021], ["Se", "1a", 0.1044, 0.7091, 0.2512], ["Se", "1a", 0.5285, 0.8074, 0.7846], ["Se", "1a", 0.4948, 0.2101, 0.2335], ["Se", "1a", 0.8854, 0.284, 0.7482]], "relaxed_in": "r²SCAN+rVV10", "starting_structure": "a calculated one from the Alexandria database"}, "values": {"filled_shells": {"Ag 4d": {"electrons_per_atom": 9.7, "centre_eV": -4.22, "lower_mark_eV": -5.5, "upper_mark_eV": -2.7}, "Cu 3d": {"electrons_per_atom": 9.6, "centre_eV": -3.14, "lower_mark_eV": -4.6, "upper_mark_eV": -2.0}, "Se 4p": {"electrons_per_atom": 4.7, "centre_eV": -3.22, "lower_mark_eV": -5.8, "upper_mark_eV": -0.8}}, "states_at_the_fermi_level_per_eV_per_atom": 0.3, "mean_states_per_eV_per_atom_in_ranges_from_the_fermi_level": {"−1.5 to 0 eV": 0.51, "−0.3 to 0 eV": 0.23, "0 to 0.3 eV": 0.37, "0 to 1.5 eV": 0.22}, "shares_at_the_fermi_level_percent": {"Se 4p": 66, "Ag 4d": 14, "Cu 3d": 11, "the rest": 9}, "states_at_the_fermi_level_per_eV_per_atom_of_its_element": {"Ag 4d": 0.097, "Cu 3d": 0.3, "Se 4p": 0.45}}, "ground_state": {"method": "r²SCAN+rVV10", "program": "our DFT code", "energy_above_hull_meV_per_atom": 83, "magnetic_order": "none"}, "notes_on_the_results": {"notes": ["Within 1.5 eV of the Fermi level the density of states, per eV and atom and averaged over about 0.1 eV, is highest (0.78) at −0.80 eV. Unaveraged, it is under 0.002, as in a gap or a very light band, from about +1.02 to +1.47 eV.", "The remaining notes are on the crystal's structure and ground state.", "The crystal's relaxation moved far from the starting structure.", "Started from a learned potential's guess instead, DFT relaxes the crystal into another form, with space group P1 and 21.81 Å³ per atom, which is 14 meV per atom lower, and which the energy above the hull doesn't count."]}, "run_times": {"this_property": ["Our DFT code, r²SCAN+rVV10 single point with density of states (9 atoms, 288 k-points, 1,600-point k-mesh for the density of states): 2.1 min on 16 vCPUs (AMD EPYC)."]}}